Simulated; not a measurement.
{"formula": "SnSi2S6", "space_group": "C2/c", "property": "spin–orbit splittings at the band edges", "method": {"name": "r²SCAN with spin–orbit coupling", "program": "dft", "known_error": "In our tests on 11 semiconductors with no atom heavier than tellurium, r²SCAN's split-off energies were typically 5% under the measured ones (in Carrier and Wei, arXiv:cond-mat/0403409), while its gaps are usually too narrow, and its spin splittings have had only one test against measurement (Sakano et al., arXiv:1205.3005)."}, "notes": ["The bands, and so the gap, were made self-consistent with spin–orbit coupling, with no atom moved.", "The crystal has an inversion, which with time reversal keeps every level twofold, so no band's spins are split.", "Coordinates of k are in the reciprocal axes of the conventional cell.", "The remaining notes are on the crystal's structure and ground state.", "The gap in r²SCAN is typically 20 to 30% too narrow, by our tests."], "values": {"r²SCAN_gap_without_the_coupling_eV": 2.03, "r²SCAN_gap_with_the_coupling_eV": 2.04, "valence_top_at": "zone-boundary point k = (0, 1, 0)", "conduction_bottom_at": "Γ", "valence_spin_splitting_meV": 0, "valence_spin_splitting_coefficient_α_eV_Å": 0, "conduction_spin_splitting_meV": 0, "conduction_spin_splitting_coefficient_α_eV_Å": 0}, "structure": {"cell": {"a": 12.803, "b": 12.849, "c": 5.873, "beta": 116.48}, "sites": [["Sn", "4e", 0, 0.2083, 0.25], ["Si", "8f", 0.2139, 0.4216, 0.3216], ["S", "8f", 0.1083, 0.0889, 0.6005], ["S", "8f", 0.1281, 0.2883, 0.1004], ["S", "8f", 0.1582, 0.4342, 0.6126]], "relaxed_in": "r²SCAN", "starting_structure": "a calculated one from the Alexandria database"}, "ground_state": {"method": "r²SCAN", "program": "dft", "energy_above_hull_meV_per_atom": 71, "magnetic_order": "none"}, "notes_on_the_results": {"notes": ["Without the coupling, neither edge is a threefold level that lies clear of the other bands, so no split-off energy is given."]}, "run_times": {"this_property": ["r²SCAN+SOC single point with band energies (18 atoms, 24 k-points, with a search for the band edges over many further k-points): 16 s on 16 vCPUs (AMD EPYC)."]}}